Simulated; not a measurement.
{"formula": "BaMo2O2(P2O7)2", "space_group": "P2_1/c", "property": "relaxed structure and formation energy", "method": {"name": "r²SCAN+U (U = 2.7 eV on Mo)", "program": "dft", "known_error": "On oxides and halides with a U in our tests, it missed measured formation enthalpies by 0.03 eV per atom and volumes by 1% on average. Its competing phases and elements may have used any of our builds. Put on one zero, their energies agreed within 0.13 meV per atom in nine of ten, but about one magnetic run in fifty ended in another state."}, "notes": ["A learned potential took the relaxation's first steps, and DFT finished it. No distortion of lower symmetry was looked for, except any that an order of spins or orbitals brings, so the crystal may be unstable against one.", "The hull is built from a list of measured and predicted phases of these elements, in the same method. Most of those were relaxed by a learned potential and then loosely by DFT, which in a few left the potential's cell as it was.", "The energies of the metals with a U, and of O₂, F₂ and Cl₂, each have a shift that is fitted to measured formation enthalpies.", "A label such as P1 counts that element's sites, in the structure's order.", "The formation energy is relative to bcc Ba, Mo's fitted energy, black P (measured enthalpies usually start from red P or else from white P, which lies higher) and O₂'s fitted energy.", "A real form can lie above another if it is made at high pressure or temperature. DFT can also misrank two forms, as r²SCAN puts rutile above anatase, and hcp Co above bcc.", "The gap in r²SCAN+U may be too narrow, but a U on Mo or W can also open a gap in a crystal that is really a metal.", "r²SCAN+U can choose the wrong magnetic order, or give one to a crystal that really has none.", "A U can give moments to a compound with one d electron that really has none, as it does the metal SrVO₃, and VO₂, whose ions really pair."], "caution": "Some of these results are doubtful; see the notes after them.", "values": {"formation_energy_eV_per_atom": -2.481, "energy_above_hull_meV_per_atom": 6, "band_gap_eV": 2.81, "gap_is_direct": false, "least_direct_gap_eV": 2.92, "density_g_per_cm3": 3.84, "volume_Å3_per_atom": 13.35, "magnetic_order": "antiferromagnetic", "kind_of_order_is_decided_in_this_method": false, "net_moment_μB_per_formula_unit": 0.0, "dimensions_of_bonding": 3, "is_polar": false, "nearest_neighbours_Å": {"P–O": 1.47, "Mo–O": 1.66, "Ba–O": 2.62}, "neighbours": {"Ba": "10 O (4 at 2.62 to 2.74 and 6 at 3.10 to 3.15 Å)", "Mo": "6 O (1 at 1.66 and 5 at 2.01 to 2.18 Å) [MoO₆ octahedron, uneven bonds, angles 75 to 103°]", "P1 and P2": "4 O at 1.47 to 1.60 Å", "O1": "1 P at 1.52 Å and 1 Mo at 2.01 Å (P–O–Mo 146°)", "O2": "1 P at 1.47 Å and 1 Ba at 2.62 Å", "O3": "2 P at 1.59 and 1.60 Å (136° apart)", "O4, O5 and O7": "1 P at 1.51 to 1.54 Å, 1 Mo at 2.03 to 2.18 Å (P–O–Mo 127 to 140°) and 1 Ba at 3.10 to 3.15 Å", "O6": "1 Mo at 1.66 Å", "O8": "1 P at 1.54 Å, 1 Mo at 2.03 Å (P–O–Mo 139°) and 1 Ba at 2.74 Å"}, "shortest_distances_of_other_pairs_Å": {"Ba–Mo": 3.92}, "lowest_mixture_of_other_formulas": [{"formula": "MoO(PO4)", "space_group": "P4/n", "share_of_atoms": 0.609, "formation_energy_eV_per_atom": -2.251, "structure_is_from": "the Materials Project"}, {"formula": "BaP2O6", "space_group": "P2_1/c", "share_of_atoms": 0.391, "formation_energy_eV_per_atom": -2.836, "structure_is_from": "the Materials Project"}], "energy_above_that_mixture_meV_per_atom": -1}, "measured": ["Measured at an unlisted temperature: a = 6.439 Å, b = 12.378 Å, c = 9.161 Å and β = 123.92° (Costentin et al., Journal of Solid State Chemistry, 1990; COD 1001448). The relaxed volume is 1.3% larger. In the measured cell, the relaxed fractional coordinates put every atom within 0.08 Å of its measured place.", "Measured: volume 13.17 Å³/atom (diffraction)."], "structure": {"cell": {"a": 6.482, "b": 12.419, "c": 9.184, "beta": 123.85}, "sites": [["Ba", "2a", 0, 0, 0], ["Mo", "4e", 0.4601, 0.1895, 0.6601], ["P", "4e", 0.1238, 0.6931, 0.9338], ["P", "4e", 0.3447, 0.5556, 0.2499], ["O", "4e", 0.1547, 0.211, 0.6627], ["O", "4e", 0.1802, 0.5297, 0.3086], ["O", "4e", 0.1824, 0.5863, 0.0459], ["O", "4e", 0.1884, 0.6719, 0.8001], ["O", "4e", 0.2753, 0.7165, 0.5594], ["O", "4e", 0.326, 0.1542, 0.4516], ["O", "4e", 0.4664, 0.1474, 0.1517], ["O", "4e", 0.4938, 0.5387, 0.7419]], "relaxed_in": "r²SCAN+U (U = 2.7 eV on Mo)", "before_relaxation": {"source": "a measured one from the Crystallography Open Database", "space_group": "P2_1/c", "cell": {"a": 6.439, "b": 12.378, "c": 9.161, "beta": 123.92}, "sites": [["Ba", "2a", 0, 0, 0], ["Mo", "4e", 0.458, 0.1892, 0.6607], ["P", "4e", 0.1247, 0.6934, 0.9326], ["P", "4e", 0.3429, 0.5563, 0.2491], ["O", "4e", 0.1551, 0.2127, 0.6684], ["O", "4e", 0.1776, 0.5305, 0.3073], ["O", "4e", 0.1804, 0.587, 0.0458], ["O", "4e", 0.1937, 0.6706, 0.802], ["O", "4e", 0.2766, 0.7161, 0.5577], ["O", "4e", 0.314, 0.1557, 0.4505], ["O", "4e", 0.4659, 0.148, 0.1501], ["O", "4e", 0.4946, 0.538, 0.7416]]}}, "notes_on_the_results": {"notes": ["The lowest orders that were compared lie within 1 meV per magnetic atom of each other, so in this method the crystal would order only below about 10 K, if at all, unless other pairs of spins couple more strongly.", "Through its 10 O, Ba shares faces with 2 Mo, edges with 2 P, and corners with 2 Mo and 6 P. Through its 6 O, Mo shares a face with 1 Ba, and corners with 1 Ba and 5 P. Through its 4 O, P1 shares corners with 2 Ba, 3 Mo and 1 P (P–O–P 136°). Through its 4 O, P2 shares an edge with 1 Ba, and corners with 1 Ba, 2 Mo and 1 P (P–O–P 136°).", "The crystal lies 6 meV per atom above another structure of this formula, one from the Materials Project in space group P2_1/c too but with its atoms arranged differently. That structure has a formation energy of −2.487 eV per atom and 13.3 Å³ per atom, and is listed with 46 atoms in its primitive cell. On its own mesh of k-points, that structure's gap is 2.7 eV in r²SCAN+U (a full calculation may find another magnetic order, and a gap that differs by about 1 eV).", "The relaxed crystal is itself among the listed phases, one from the Materials Project, and the Materials Project or the COD lists a sample in its space group.", "The magnetic order is undecided, since the lowest states are too close to rank with confidence.", "The gap depends on the order: in r²SCAN+U and on the same k-points, another state, with a net moment of 1.0 μB per formula unit, has a gap that is 0.06 eV narrower.", "Occupations of the d shells' natural orbitals, out of 1 for each spin, with U = 2.7 eV on Mo: Mo, majority 0.98, 0.42, 0.38, 0.37, 0.31 and minority 0.39, 0.32, 0.31, 0.30, 0.15.", "The electrons with a U may settle in several states, and this is the lowest that a search found in this cell.", "The band gap is indirect, from the zone-boundary point k = (0, 0.5, 0) to the zone-boundary point k = (0.5, 0, 0). The least direct gap lies at a point near k = (0.26, 0.5, −0.7). Here k is in the reciprocal axes of the conventional cell."]}, "run_times": {"relaxation_and_ground_state": ["The learned potential PET-MAD, first guess at the structure, which DFT may not use (46 atoms): 12 s on 4 vCPUs (Intel Xeon).", "r²SCAN+U single point, 23 runs: from 13 s (46 atoms, 18 k-points, light settings) to 1.8 min (46 atoms, 60 k-points, spin-polarised) on 16 vCPUs (AMD EPYC), summing to 12 min.", "r²SCAN+U search for the lowest filling of the orbitals, 2 runs (46 atoms, 6 k-points, spin-polarised, light settings): 68 s to 2.5 min each on 4 vCPUs (AMD EPYC).", "r²SCAN+U relaxation (46 atoms, 18 k-points, spin-polarised, 6 steps): 40 s on 16 vCPUs (AMD EPYC).", "r²SCAN+U single point with band energies, 3 runs (46 atoms, 60 k-points, spin-polarised): from 88 s (bands at 10 k-points) to 3.4 min (bands at 58 k-points) on 16 vCPUs (AMD EPYC), summing to 6.6 min.", "Together these used 5.4 vCPU-hours."]}}